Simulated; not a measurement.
{"formula": "LiDyO2", "space_group": "Pnma", "property": "electric field gradients and quadrupole couplings", "method": {"name": "r²SCAN", "program": "our DFT code", "known_error": "In our tests on 74 crystals, 83 quadrupole couplings of various elements lay typically 10% from the measured ones, and within 25% four times in five, though small ones can be far off."}, "notes": ["The gradients are for atoms at rest. Vzz is the tensor's principal value of largest size. A coupling is the size of eQVzz/h, for the isotope's tabulated quadrupole moment Q (Stone, IAEA, INDC(NDS)-0833, 2021). A site's number counts its element's sites in the structure's order.", "Any hyperfine field from the 4f moments of Dy is left out.", "The remaining notes are on the crystal's structure and ground state.", "Dy is calculated as trivalent, with its 4f electrons held in the core, so their moment and levels are left out. Its PAW file is pslibrary's, regenerated with an added f projector that was set by agreement with VASP.", "The gap in r²SCAN is usually too narrow, but the 4f levels that are left out, above all Pr's and Tb's, can really lie inside a wide gap, and make the real one narrower still."], "caution": "Some of these results are doubtful; see the notes after them.", "structure": {"cell": {"a": 11.147, "b": 3.366, "c": 5.266}, "sites": [["Li", "4c", 0.0665, 0.25, 0.0962], ["Dy", "4c", 0.3597, 0.25, 0.0457], ["O", "4c", 0.0266, 0.25, 0.7421], ["O", "4c", 0.2049, 0.25, 0.3056]], "relaxed_in": "r²SCAN", "starting_structure": "a calculated one from the Materials Project"}, "values": {"sites": {"Li": {"Vzz_1e21_V_per_m2": -0.26, "asymmetry": 0.11, "Vzz_axis": "at 22° to its shortest bond (to O)", "isotope": "7Li", "quadrupole_coupling_size_MHz": 0.249, "highest_NQR_line_MHz": 0.125}, "Dy": {"Vzz_1e21_V_per_m2": null}, "O1": {"Vzz_1e21_V_per_m2": 0.77, "asymmetry": 0.25, "isotope": "17O", "quadrupole_coupling_size_MHz": 0.479, "highest_NQR_line_MHz": 0.142}, "O2": {"Vzz_1e21_V_per_m2": 0.73, "asymmetry": 0.61, "isotope": "17O", "quadrupole_coupling_size_MHz": 0.451, "highest_NQR_line_MHz": 0.127}}}, "ground_state": {"method": "r²SCAN", "program": "our DFT code", "energy_above_hull_meV_per_atom": 0, "magnetic_order_without_4f_moments": "none"}, "notes_on_the_results": {"notes": ["In 10²¹ V/m², Vzz comes out as +7.31 (asymmetry 0.82) at Dy. That isn't given as a value, since the 4f electrons are frozen as a round shell, which leaves out their own gradient.", "Among the atoms of Li, Vzz lies along 2 different directions.", "Where the asymmetry is near 1, Vzz's sign and axis say little.", "The remaining notes are on the crystal's structure and ground state.", "Learned potentials relaxed some other structures of this formula and put them higher, and DFT didn't calculate them, so one may still be lower."]}, "run_times": {"this_property": ["Our DFT code, r²SCAN single point with electric field gradients (16 atoms, 216 k-points): 12 s on 4 vCPUs (AMD EPYC)."]}}